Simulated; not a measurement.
{"formula": "Dy5Ga3", "space_group": "I4/mcm", "property": "orbital make-up of the electronic states", "method": {"name": "r²SCAN, with Löwdin's projections of the states", "program": "our DFT code", "known_error": "In our tests on 61 crystals, our DFT code and VASP agreed within 0.05 eV on a centre and 1 point on a share nine times in ten, but another choice of orbitals often changes a share by 10 to 60% of itself, and typically moves a centre by 0.1 eV, or by 0.3 for an early metal's d and 0.7 for a metal's p."}, "notes": ["Our DFT code projects the states on free atoms' orbitals, made orthogonal by Löwdin's method, and our own script averages over energy, so counts and shares are approximate.", "A shell's centre is the mean energy of the middle 80% of its filled states, over all its element's atoms, and its marks are the means around their 10% and 90% points. Its count includes its share of the bonds, so a formally empty shell has one too.", "Energies are from the Fermi level, and states are counted down to −17 eV. A shell may have gaps between its marks, so its centre is a mean and needn't be a level. Weight in a distant band can pull a mark far out, and the centre too.", "Densities of states are of both spins, and are converged to about 5%, except beside narrow peaks and in dips. Those at the Fermi level are averaged over about 0.1 eV, so beside a steep edge they take in its tail.", "The rest of the states lies in shells that aren't named, such as most elements' outer s, or in no orbital, as between the atoms. Most metals' empty p shells aren't projected on, so their neighbours' counts and shares take in part of that weight.", "The d shell of Dy is wide enough to take in part of the neighbours' states, so its weight in the filled states and at the Fermi level can be too high.", "The remaining notes are on the crystal's structure and ground state.", "Dy is calculated as trivalent, with its 4f electrons held in the core, so their moment and levels are left out. Its PAW file is pslibrary's, regenerated with an added f projector that was set by agreement with VASP."], "caution": "The crystal's structure or ground state is in some doubt; see the notes after the results.", "structure": {"cell": {"a": 7.601, "c": 14.075}, "sites": [["Dy", "4c", 0, 0, 0], ["Dy", "16l", 0.1705, 0.6705, 0.1472], ["Ga", "4a", 0, 0, 0.25], ["Ga", "8h", 0.3789, 0.8789, 0]], "relaxed_in": "r²SCAN", "starting_structure": "a measured one from the Crystallography Open Database"}, "values": {"filled_shells": {"Dy 5d": {"electrons_per_atom": 2.0, "centre_eV": -1.61, "lower_mark_eV": -5.2, "upper_mark_eV": -0.3}, "Ga 4s": {"electrons_per_atom": 1.1, "centre_eV": -6.28, "lower_mark_eV": -7.7, "upper_mark_eV": -3.9}, "Ga 4p": {"electrons_per_atom": 2.5, "centre_eV": -1.69, "lower_mark_eV": -4.0, "upper_mark_eV": -0.5}}, "states_at_the_fermi_level_per_eV_per_atom": 0.72, "mean_states_per_eV_per_atom_in_ranges_from_the_fermi_level": {"−1.5 to 0 eV": 0.87, "−0.3 to 0 eV": 0.54, "0 to 0.3 eV": 0.87, "0 to 1.5 eV": 0.94}, "shares_at_the_fermi_level_percent": {"Dy 5d": 76, "Ga 4p": 16, "Ga 4s": 1, "the rest": 6}, "states_at_the_fermi_level_per_eV_per_atom_of_its_element": {"Dy 5d": 0.87, "Ga 4s": 0.023, "Ga 4p": 0.31}}, "ground_state": {"method": "r²SCAN", "program": "our DFT code", "energy_above_hull_meV_per_atom": 13, "magnetic_order_without_4f_moments": "ferromagnetic", "kind_of_order_is_decided_in_this_method": false}, "notes_on_the_results": {"notes": ["Within 1.5 eV of the Fermi level the density of states, per eV and atom and averaged over about 0.1 eV, is highest (1.50) at +0.55 eV. It stays above half of that from +0.03 to +1.08 eV. Within 1.5 eV of the Fermi level it is lowest (0.35) at the upper end of that range.", "The remaining notes are on the crystal's structure and ground state.", "The magnetic order is undecided, since a rougher run with opposed spins, which are slight within the atomic spheres, ended near or below parallel spins and wasn't followed up. DFT often gives a metal weak moments, outside its 4f shells, that the real one lacks, so this one's may not be real."]}, "run_times": {"this_property": ["Our DFT code, r²SCAN single point with density of states, 3 runs (16 atoms, 10×10×10 k-mesh for the density of states, spin-polarised): from 2.1 min (6×6×6 k-mesh) to 3.1 min (8×8×8 k-mesh) on 16 vCPUs (AMD EPYC), summing to 7.5 min."]}}